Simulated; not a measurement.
{"formula": "MoSeS", "space_group": "R3m", "property": "one free layer's structure and bands, and the energy to peel it off the crystal", "method": {"name": "r²SCAN+rVV10", "program": "dft", "known_error": "In our tests its exfoliation energies lay within the wide scatter of measurements for three crystals and 35% under the one measurement for a fourth, the gaps of 11 monolayers were on average a fifth narrower than tunnelling spectra give on a substrate (which itself narrows them), and the ionisation energies of three dichalcogenides were within 0.15 eV of the usual values on a substrate, so that with the narrow gaps their affinities came out 0.4 to 0.6 eV too large, while wide-gap BN's ionisation energy was 1.5 eV too small."}, "notes": ["A layer's two faces differ, and the crystal's layers all point one way, so the free layer's energy includes that of the field across it, which the crystal lacks.", "The layer is polar, so its ionisation energies and affinities are for its lower face and then its upper one, by the heights in its structure.", "The layer's values leave out spin–orbit coupling.", "The shortest contact between the crystal's layers is Se–S.", "The layer was relaxed with about 14 Å of vacuum between its images, keeping its symmetry, and wasn't tested for distortions or unstable vibrations. Its cell is converged to about 0.3% by its stress, with any steps made between relaxations in fixed cells.", "The space group and the ground state are the bulk crystal's, as are the sizes of the errors in the later notes, though their warnings about the method hold for the layer too."], "caution": "Some of these results are doubtful; see the notes after them.", "values": {"exfoliation_energy_meV_per_Å2": 23.8, "exfoliation_energy_meV_per_atom": 72, "exfoliation_energy_from_a_better_stacking_meV_per_Å2": 24.1, "layer_band_gap_eV": 1.64, "layer_gap_is_direct": null, "layer_least_direct_gap_eV": 1.68, "layer_least_direct_gap_at": "K", "layer_ionisation_energy_eV": [5.5, 6.24], "layer_electron_affinity_eV": [3.86, 4.6], "layer_step_in_vacuum_level_eV": 0.74, "layer_magnetic_order": "none", "layer_thickness_between_outermost_nuclei_Å": 3.21, "layer_strain_when_freed_percent": 0.0, "layer_spacing_in_the_crystal_Å": 6.36, "shortest_contact_between_layers_Å": 3.66}, "structure": {"free_layer": {"layer_group_in_its_standard_setting": "p3m1", "cell": {"a": 3.241, "b": 3.241, "gamma": 120.0}, "columns": ["element", "x", "y", "height_Å"], "atoms": [["Mo", 0.0, 0.0, 0.084], ["Se", 0.3333, 0.6667, -1.605], ["S", 0.3333, 0.6667, 1.605]], "relaxed_in": "r²SCAN+rVV10"}, "bulk_crystal": {"cell": {"a": 3.241, "c": 19.07}, "sites": [["Mo", "3a", 0, 0, 0], ["Se", "3a", 0, 0, 0.2447], ["S", "3a", 0, 0, 0.4131]], "relaxed_in": "r²SCAN+rVV10", "starting_structure": "a calculated one from the Open Quantum Materials Database"}}, "ground_state": {"method": "r²SCAN+rVV10", "program": "dft", "energy_above_hull_meV_per_atom": 7, "magnetic_order": "none"}, "notes_on_the_results": {"notes": ["By an estimate from runs of rigid layers, the crystal would gain 0.3 meV/Å² by sliding its layers to another stacking.", "The layer's gap comes out indirect, with its valence top at Γ and its conduction bottom at K, but by under 0.1 eV, too little for the method to settle.", "The layer's gap in HSE06 isn't given, since that is set up only for a layer with a gap of its own whose two faces' vacuum levels differ by under 0.5 eV.", "The remaining notes are on the crystal's structure and ground state.", "At its size, the gap in r²SCAN+rVV10 is typically 20 to 40% too narrow, by our tests, and can be under half the real one."]}, "run_times": {"this_property": ["r²SCAN+rVV10 single point, 6 runs (3 atoms): from 6 s (100 k-points, cell with vacuum) to 13 s (600 k-points) on 4 vCPUs (AMD EPYC), summing to 53 s.", "r²SCAN+rVV10 relaxation in a fixed cell, 2 runs (3 atoms, 100 k-points, cell with vacuum, 4 steps): 7 s each on 4 vCPUs (AMD EPYC).", "r²SCAN+rVV10 single point with band energies, 2 runs (3 atoms, 49 k-points, cell with vacuum): 11 s (bands at 72 k-points) and 12 s (bands at 16 k-points) on 4 vCPUs.", "Together these used 6.0 vCPU-minutes."]}}